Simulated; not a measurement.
{"formula": "GaAl3N4", "space_group": "Pm", "property": "Seebeck coefficient against doping and temperature", "of": {"carriers": "holes"}, "method": {"name": "Boltzmann equation at a constant relaxation time, on r²SCAN's bands with spin–orbit coupling", "program": "The DFT code and BoltzTraP2 26.3.1"}, "notes": ["BoltzTraP2 interpolated the bands from 280 k-points that symmetry leaves distinct, and misses further points near the edges by about 1 meV.", "Each mass is that of one parabolic band with as many holes and the same conductivity or Seebeck coefficient.", "The values without an axis are for grains of all orientations side by side. In so low a symmetry the axes are the conductivity's principal ones, which are found anew at each doping and temperature.", "While one sign of carrier conducts, the coefficient depends on how the relaxation time changes with energy, and not on its length. The second set of values has scattering in proportion to the density of states, which in doped crystals missed measurements by more, nearly always falling short, and sometimes had the wrong sign.", "Doping only moves the Fermi level in the static crystal's bands, which is crude at 10²¹ per cm³. Phonon drag and polarons are left out, and whether the crystal can be so doped or so heated isn't calculated.", "The remaining notes are on the crystal's structure and ground state.", "The gap in r²SCAN is typically 20 to 30% too narrow, by our tests."], "caution": "Some of these results are doubtful; see the notes after them.", "structure": {"cell": {"a": 5.038, "b": 3.125, "c": 5.411, "beta": 90.04}, "sites": [["Ga", "1a", 0, 0, 0], ["Al", "1a", 0.4985, 0, 0.3346], ["Al", "1b", 0.4988, 0.5, 0.8313], ["Al", "1b", 0.9992, 0.5, 0.4989], ["N", "1a", 0.3888, 0, 0.9999], ["N", "1a", 0.8761, 0, 0.3403], ["N", "1b", 0.3768, 0.5, 0.4991], ["N", "1b", 0.8741, 0.5, 0.8255]], "relaxed_in": "r²SCAN", "starting_structure": "a calculated one from the Materials Project"}, "values": {"net_doping_per_cm3": [1e+18, 1e+19, 1e+20, 1e+21], "seebeck_coefficient_microvolt_per_K": {"300 K": [642, 445, 253, 105], "600 K": [750, 552, 356, 177], "900 K": [808, 610, 413, 223]}, "seebeck_coefficient_with_scattering_by_density_of_states_microvolt_per_K": {"300 K": [572, 375, 189, 61], "600 K": [681, 483, 289, 124], "900 K": [746, 548, 351, 172]}, "seebeck_coefficient_by_axis_microvolt_per_K": {"best conducting": {"300 K": [637, 439, 247, 97], "600 K": [739, 541, 345, 167], "900 K": [798, 599, 402, 214]}, "second": {"300 K": [636, 438, 247, 106], "600 K": [750, 552, 356, 180], "900 K": [811, 613, 416, 227]}, "third": {"300 K": [667, 469, 277, 119], "600 K": [770, 572, 375, 189], "900 K": [820, 622, 424, 231]}}, "conductivity_over_relaxation_time_1e18_per_ohm_m_s": {"300 K": [0.015, 0.15, 1.5, 14], "600 K": [0.014, 0.14, 1.4, 13], "900 K": [0.013, 0.13, 1.3, 13]}, "conductivity_over_relaxation_time_by_axis_1e18_per_ohm_m_s": {"best conducting": {"300 K": [0.02, 0.2, 1.9, 16], "600 K": [0.017, 0.17, 1.7, 16], "900 K": [0.015, 0.15, 1.5, 15]}, "second": {"300 K": [0.017, 0.17, 1.6, 14], "600 K": [0.015, 0.15, 1.5, 14], "900 K": [0.015, 0.15, 1.4, 14]}, "third": {"300 K": [0.0087, 0.088, 0.89, 10], "600 K": [0.0098, 0.098, 0.99, 10], "900 K": [0.01, 0.1, 1.0, 10]}}, "fermi_level_below_the_valence_band_top_eV": {"300 K": [-0.12, -0.06, 0.0, 0.1], "600 K": [-0.31, -0.19, -0.07, 0.08], "900 K": [-0.52, -0.34, -0.16, 0.04]}, "conductivity_mass_in_electron_masses": {"300 K": [1.9, 1.9, 1.9, 2.1], "600 K": [2.0, 2.0, 2.0, 2.1], "900 K": [2.1, 2.1, 2.1, 2.1]}, "seebeck_mass_in_electron_masses": {"300 K": [3.2, 3.2, 3.2, 3.8], "600 K": [3.7, 3.7, 3.7, 3.9], "900 K": [3.8, 3.8, 3.8, 3.9]}, "highest_power_factor_over_relaxation_time_1e10_W_per_m_K2_s": {"300 K": 15, "600 K": 42, "900 K": 65}, "doping_at_that_power_factor_per_cm3": {"300 K": 1e+21, "600 K": 1e+21, "900 K": 1e+21}, "seebeck_coefficient_at_that_power_factor_microvolt_per_K": {"300 K": 105, "600 K": 177, "900 K": 223}, "gap_of_these_bands_eV": 4.14}, "ground_state": {"method": "r²SCAN", "program": "dft", "energy_above_hull_meV_per_atom": 4, "magnetic_order": "none"}, "notes_on_the_results": {"notes": ["The bands have a gap of 4.14 eV, against a gap of 4.15 eV without spin–orbit coupling.", "Within 0.3 eV of their top, the valence bands have maxima at Γ (one valley, shared by 2 bands) and at Γ (one valley, 0.10 eV lower).", "The highest power factor is sought among the dopings of 10¹⁷ to 10²¹ per cm³ that give the coefficient the carriers' own sign, and leave the Fermi level within 0.5 eV of the gap. At 300, 600 and 900 K it is still rising at one of those limits."], "on_the_method": {"known_error": "In our only tests with gaps over 1 eV in r²SCAN, on three oxides and TiCoSb, whose gaps reach 2.2 eV, it fell short of all 14 measured coefficients, typically by a third."}}, "run_times": {"this_property": ["r²SCAN+SOC single point with band energies, 3 runs (8 atoms, 108 k-points): from 13 s (bands at 46 k-points) to 34 s (bands at 128 k-points) on 4 vCPUs, summing to 61 s.", "BoltzTraP2, band interpolation and Boltzmann transport (8 atoms, 14 bands, 280 irreducible k-points): 12 s on 4 vCPUs (Intel Xeon).", "BoltzTraP2, band interpolation and search for valleys (8 atoms, 14 bands, 280 irreducible k-points): 7 s on 4 vCPUs (AMD EPYC).", "Together these used 5.3 vCPU-minutes."]}}